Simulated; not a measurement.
{"formula": "SrPbCdCl6", "space_group": "P4_2nm", "property": "Bader charges", "method": {"name": "r²SCAN+rVV10, with Bader's analysis of the density", "program": "our DFT code", "known_error": "In our tests on over 100 crystals, our DFT code's and VASP's mean charges of an element differed by 0.01 e in the median, and by about 0.3 e at most, in perchlorates, where our DFT code's match a calculation with all the electrons."}, "notes": ["A Bader charge is not an oxidation state: in a salt it's usually smaller, and in an alloy it also counts how the atoms share the space.", "Our own script averages the atoms' charges, and gives any maximum of the density on a bond between two like atoms of a non-metal or metalloid to those atoms.", "The values leave out spin–orbit coupling.", "The remaining notes are on the crystal's structure and ground state.", "Without spin–orbit coupling, the gap in r²SCAN+rVV10 of a halide of Tl or Pb is typically about 10% too narrow.", "With spin–orbit coupling a gap in r²SCAN+rVV10 is usually too narrow, so it needn't be nearer the real one than the gap without."], "structure": {"cell": {"a": 6.511, "c": 12.778}, "sites": [["Sr", "2a", 0, 0, 0], ["Pb", "2a", 0, 0, 0.3321], ["Cd", "2a", 0, 0, 0.6663], ["Cl", "4c", 0.1898, 0.1898, 0.5124], ["Cl", "4c", 0.1896, 0.1896, 0.8199], ["Cl", "4c", 0.2122, 0.2122, 0.1658]], "relaxed_in": "r²SCAN+rVV10", "starting_structure": "a calculated one from the Alexandria database"}, "values": {"mean_charges_e": {"Sr": 1.64, "Pb": 1.36, "Cd": 1.25, "Cl": -0.71}, "mean_basin_volumes_Å3": {"Sr": 19.0, "Pb": 24.5, "Cd": 16.0, "Cl": 34.8}}, "ground_state": {"method": "r²SCAN+rVV10", "program": "our DFT code", "energy_above_hull_meV_per_atom": 71, "magnetic_order": "none"}, "run_times": {"this_property": ["Our DFT code, r²SCAN+rVV10 single point with Bader charges (18 atoms, 64 k-points): 76 s on 4 vCPUs (Intel Xeon)."]}}